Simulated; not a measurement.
{"formula": "Bi2CdF12", "space_group": "P-1", "property": "spin–orbit splittings at the band edges", "method": {"name": "r²SCAN with spin–orbit coupling", "program": "dft", "known_error": "In our tests on 11 semiconductors with no atom heavier than tellurium, r²SCAN's split-off energies were typically 5% under the measured ones (in Carrier and Wei, arXiv:cond-mat/0403409), while its gaps are usually too narrow, and its spin splittings have had only one test against measurement (Sakano et al., arXiv:1205.3005)."}, "notes": ["The bands, and so the gap, were made self-consistent with spin–orbit coupling, with no atom moved.", "The crystal has an inversion, which with time reversal keeps every level twofold, so no band's spins are split.", "Coordinates of k are in the reciprocal axes of the conventional cell.", "The remaining notes are on the crystal's structure and ground state.", "The gap of a halide in r²SCAN+rVV10 is typically 25 to 35% too narrow, by our tests."], "structure": {"cell": {"a": 5.048, "b": 5.656, "c": 8.751, "alpha": 104.65, "beta": 90.95, "gamma": 116.13}, "sites": [["Bi", "2i", 0.2263, 0.475, 0.7188], ["Cd", "1a", 0, 0, 0], ["F", "2i", 0.1873, 0.7361, 0.6181], ["F", "2i", 0.2032, 0.7582, 0.2856], ["F", "2i", 0.2184, 0.7298, 0.9328], ["F", "2i", 0.2933, 0.2643, 0.8625], ["F", "2i", 0.2987, 0.2447, 0.5323], ["F", "2i", 0.3238, 0.2801, 0.2184]], "relaxed_in": "r²SCAN+rVV10", "starting_structure": "a guess, made by putting other elements into another crystal's structure, and relaxing or resizing it with learned potentials"}, "values": {"r²SCAN_gap_without_the_coupling_eV": 3.08, "r²SCAN_gap_with_the_coupling_eV": 3.11, "valence_top_at": "near k = (0.29, 0.21, −0.08)", "conduction_bottom_at": "Γ", "valence_spin_splitting_meV": 0, "valence_spin_splitting_coefficient_α_eV_Å": 0, "conduction_spin_splitting_meV": 0, "conduction_spin_splitting_coefficient_α_eV_Å": 0}, "ground_state": {"method": "r²SCAN+rVV10", "program": "dft", "energy_above_hull_meV_per_atom": 0, "magnetic_order": "none"}, "notes_on_the_results": {"notes": ["Without the coupling, neither edge is a threefold level that lies clear of the other bands, so no split-off energy is given."]}, "run_times": {"this_property": ["r²SCAN single point (15 atoms, 48 k-points): 12 s on 4 vCPUs (AMD EPYC).", "r²SCAN single point (15 atoms, 192 k-points): 7 s on 16 vCPUs (AMD EPYC).", "r²SCAN single point with band energies (15 atoms, 48 k-points, bands at 133 k-points): 7 s on 16 vCPUs (AMD EPYC).", "r²SCAN single point with band energies (15 atoms, 48 k-points, bands at 37 k-points): 22 s on 4 vCPUs (AMD EPYC).", "r²SCAN+SOC single point with band energies (15 atoms, 48 k-points, with a search for the band edges over many further k-points): 17 s on 16 vCPUs (Intel Xeon).", "Together these used 11 vCPU-minutes."]}}